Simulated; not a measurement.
{"formula": "Na4TeO5", "space_group": "P-1", "property": "Bader charges", "method": {"name": "r²SCAN, with Bader's analysis of the density", "program": "our DFT code", "known_error": "In our tests on over 100 crystals, our DFT code's and VASP's mean charges of an element differed by 0.01 e in the median, and by about 0.3 e at most, in perchlorates, where our DFT code's match a calculation with all the electrons."}, "notes": ["Sites are numbered by element in the order of the structure's list, and are given only where an element's atoms differ by 0.05 e or more.", "A Bader charge is not an oxidation state: in a salt it's usually smaller, and in an alloy it also counts how the atoms share the space.", "Our own script averages the atoms' charges, and gives any maximum of the density on a bond between two like atoms of a non-metal or metalloid to those atoms.", "The values leave out spin–orbit coupling.", "The remaining notes are on the crystal's structure and ground state.", "The gap in r²SCAN is typically 20 to 30% too narrow, by our tests."], "structure": {"cell": {"a": 5.673, "b": 5.7, "c": 8.502, "alpha": 101.64, "beta": 108.89, "gamma": 102.53}, "sites": [["Na", "1a", 0, 0, 0], ["Na", "1g", 0, 0.5, 0.5], ["Na", "2i", 0.1878, 0.4825, 0.9009], ["Na", "2i", 0.1969, 0.0031, 0.4009], ["Na", "2i", 0.3833, 0.5038, 0.3035], ["Te", "2i", 0.4011, 0.9944, 0.7967], ["O", "2i", 0.0659, 0.7771, 0.7603], ["O", "2i", 0.2428, 0.2099, 0.6861], ["O", "2i", 0.2579, 0.7862, 0.1541], ["O", "2i", 0.4096, 0.7752, 0.5979], ["O", "2i", 0.4239, 0.1933, 0.0378]], "relaxed_in": "r²SCAN", "starting_structure": "a measured one from the Crystallography Open Database"}, "values": {"mean_charges_e": {"Na": 0.87, "Te": 3.3, "O": -1.35}, "charges_of_unlike_sites_e": {"O1": -1.36, "O2": -1.37, "O3": -1.36, "O4": -1.38, "O5": -1.3}, "mean_basin_volumes_Å3": {"Na": 8.1, "Te": 9.0, "O": 16.0}}, "ground_state": {"method": "r²SCAN", "program": "our DFT code", "energy_above_hull_meV_per_atom": 0, "magnetic_order": "none"}, "run_times": {"this_property": ["Our DFT code, r²SCAN single point with Bader charges (20 atoms, 196 k-points): 23 s on 16 vCPUs (AMD EPYC)."]}}